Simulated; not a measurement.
{"material": "perovskite SrTiO₃ with 3 Ba for Sr in 4 formula units, in the lowest arrangement found, as a (001) film at −2% biaxial strain", "wanted": "its permittivity, soft modes and gap, as a capacitor's dielectric", "series": ["perovskite SrTiO₃ with n times 1 Ba for Sr, in the lowest arrangement found, as a (001) film at −2% biaxial strain: the share changes", "perovskite SrTiO₃ with 3 Ba for Sr in 4 formula units, in the lowest arrangement found, as a (001) film under biaxial strain: the strain changes", "perovskite SrTiO₃ with 3 Ba for Sr in 4 formula units, in the lowest arrangement found, as a (hkl) film at −2% biaxial strain: the film's plane changes"], "method": "Plane-wave PAW DFT in VASP 6.6.1 (a patched build, r10), at 0 K and without spin, in a neutral periodic cell, SrBa₃Ti₄O₁₂. It has a cutoff of 600 eV, mostly the GW potentials, a correction for Pulay stress, and 16 k-points, moved a quarter of a step off Γ. The learned potential PET-MAD searched for distortions from 33 shaken starts, and PBEsol relaxed its lowest minimum. Each functional relaxed the atoms and the lattice itself, and went on downhill wherever a vibration at Γ was unstable, alone or with a strain, whose stiffness was taken from the learned potential. So only distortions with this cell's period were tried. The film is a bulk cell with no surfaces, which can stretch and shear out of its plane. Its strain is counted from the stress-free cell's lattice in the same functional, made cubic at its own volume, and is positive in tension. Force constants are by central differences: along all 57 directions in PBEsol, and along the soft and polar ones (14 in r²SCAN+rVV10 and 16 in the LDA) in the others, with PBEsol's between the rest. Optical permittivities and Born charges are by perturbation theory, which VASP doesn't have for meta-GGAs. So each permittivity that is labelled r²SCAN+rVV10 has that functional's structure and forces, but PBEsol's optical part and Born charges on that structure. For fields of 1 MV/cm, the atoms are relaxed at fixed strain under the field's forces on their zero-field Born charges, with the symmetry that the field leaves. Gaps are on a finer mesh through Γ. A hybrid's is for the r²SCAN+rVV10 structure, as PBEsol's gap there plus the hybrid's change from it on a coarse mesh. The dielectric-dependent hybrid is PBE0 with its share of exact exchange set to 1 over PBEsol's mean optical permittivity there.", "definitions": "Permittivities are relative and at fixed strain, for one domain with classical ions at 0 K, and have no part from moving walls, hopping defects or carriers. a, b and c are the conventional axes of the ideal perovskite structure, as this cell deforms them. Where it shears them, values along a, b and c are along the three perpendicular directions that lie nearest to them. A mean is a third of the trace. A numerical range is for every force constant being 0.1 eV/Å² stiffer or softer, and a permittivity is given as over a value where a direction that carries a dipole is too flat to resolve. The permittivity between two fields is the change in electric displacement over the change in field, each applied to the relaxed cell. An axis's soft mode is the lowest transverse vibration that gives at least a tenth of the ions' permittivity along it, or else the one that gives most. Where several give about a tenth, a slight change in the forces can change which that is. Even with no strain, a film's plane can split equal vibrations, and so their share. A negative frequency is an imaginary one. A polar distortion is one that allows a polarisation which the ions on their ideal sites wouldn't, and may be only a dopant's off-centring. Shifts are from the nearest ideal sites, less the anions' mean shift. Their polarisation has no part from the electrons, and includes that of the atoms that move around a dopant or vacancy, which isn't ferroelectricity. Space groups hold within 0.012 Å, and coordinations are Hoppe's effective ones. A cell's framework is the bonds of the cations on Ti's sites, up to 1.3 times each one's mean length. The cell counts as its phase while it keeps most of the ideal framework's bonds, gains few others, and keeps roughly its shape, so it may be tilted, distorted, or rebuilt around a dopant.", "known_errors": ["Against measurements, where the first method is judged by marks that were set beforehand. In these checks alone, a cell with any polar distortion counts as having a 1/ε of 0, since none of the measured crystals is ferroelectric.", "1/ε of titanates and KTaO₃ at room temperature, in r²SCAN+rVV10, PBEsol and the LDA: 5 values are off by a mean 46%, 61% and 32%, or with signs −43%, −61% and −12% (mark 20%). That misses. Scored again afterwards, with each polar cell's own permittivity: 5 values are off by a mean 36%, 42% and 32%, or with signs −33%, −41% and −12%.", "1/ε of rutile, titanates and BaZrO₃ under 50 K, in r²SCAN+rVV10, PBEsol and the LDA: 6 values are off by a mean 32%, 49% and 31%, or with signs −27%, −49% and −2.7% (mark 20%). That misses.", "1/ε between undoped oxides or their axes, in r²SCAN+rVV10, PBEsol and the LDA: 20 changes are off by 23%, 24% and 26% of their mean size (mark 50%); the sign is right in 20, 20 and 20 of 20 (mark 80%). That passes. Scored again afterwards, with each polar cell's own permittivity: 20 changes are off by 24%, 26% and 26% of their mean size; the sign is right in 20, 19 and 20 of 20.", "1/ε with doping or alloying, in rutile, perovskites and MgO, where Al in rutile has only a sign, in r²SCAN+rVV10, PBEsol and the LDA: 7 changes are off by 132%, 122% and 136% of their mean size (mark 50%); the sign is right in 8, 5 and 7 of 10 (mark 80%). That misses. Scored again afterwards, with each polar cell's own permittivity: 7 changes are off by 62%, 72% and 63% of their mean size; the sign is right in 8, 6 and 7 of 10.", "Whether a crystal, alloy or strained film is ferroelectric when cold, in r²SCAN+rVV10, PBEsol and the LDA: it's right in 17, 15 and 17 of 19 (mark 80%). That passes.", "Anatase's soft mode under strain, with no measurement on strained rutile, in r²SCAN+rVV10, PBEsol and the LDA: 3 changes are off by 113%, 121% and 62% of their mean size (mark 50%); the sign is right in 3, 3 and 3 of 3 (mark 100%). That misses.", "SrTiO₃'s permittivity between ±1 MV/cm at room temperature, from a fit that is probably extrapolated, and which of two directions in rutile a field lowers more, in r²SCAN+rVV10, PBEsol and the LDA: 1 value is off by 39%, 54% and 17%, or with signs 39%, 54% and 17% (mark 30%); the sign is right in 1, 1 and 1 of 1 (mark 100%). That misses.", "Undoped oxides' soft modes at room temperature, in r²SCAN+rVV10, PBEsol and the LDA: 11 values are off by a mean 17%, 27% and 15%, or with signs −14%, −27% and −9% (mark 15%). That misses.", "Lattice constants from rutile to RuO₂, IrO₂ and SnO₂, in r²SCAN+rVV10, PBEsol and the LDA: 6 changes are off by 10%, 17% and 16% of their mean size (mark 20%); the sign is right in 6, 6 and 6 of 6 (mark 100%). That passes.", "Undoped oxides' lattice constants at room temperature, in r²SCAN+rVV10, PBEsol and the LDA: 12 values are off by a mean 0.2%, 0.3% and 1.2%, or with signs −0.2%, −0.3% and −1.2% (mark 0.5%). That passes.", "Undoped oxides' optical permittivity, which for the first method is PBEsol's on its structure, in r²SCAN+rVV10, PBEsol and the LDA: 7 values are off by a mean 15%, 16% and 15%, or with signs 15%, 16% and 15% (mark 10%). That misses.", "Undoped oxides' gaps, mostly optical ones, in HSE06, the dielectric-dependent hybrid, r²SCAN+rVV10, PBEsol and the LDA: 18 values are off by a mean 8%, 6%, 29%, 42% and 40%, or with signs −2.6%, 3.0%, −29%, −42% and −40% (mark 10%); 11 changes are off by 38%, 20%, 38%, 48% and 43% of their mean size (mark 50%); the sign is right in 10, 11, 10, 9 and 10 of 11 (mark 80%). That passes.", "Undoped SrTiO₃ is slightly ferroelectric here in r²SCAN+rVV10 and PBEsol, but not in the LDA, so a change that undoes this can raise its permittivity. The real crystal isn't polar even when cold, because of its ions' quantum motion, which is left out here.", "A ferroelectric cell's permittivity is that of one frozen domain. So a dopant or strain that makes it more polar can lower it here, and yet raise it at room temperature, by bringing the Curie point nearer. No such permittivity has a check against measurements.", "A finer k-mesh moved a soft mode's force constant by up to 0.1 eV/Å² in rutile, anatase and SrTiO₃, which is about 3% of a permittivity of 100, and 30% of one of 1,000. Equivalent axes can differ by as much. Four cases were repeated whole on finer meshes, which moved their gaps by under 1%.", "In the first 63 repeats in Quantum ESPRESSO, with other potentials, PBEsol's 1/ε differed by a median 3%. Soft crystals differed more: KTaO₃'s permittivity was about 330 here and 2,500 there, and BaO's 109 and 75.", "A doped cell is one arrangement, and not an average over them. So the arrangement, and the cell's shape, can decide the sign of a change, and of a trend with the share.", "The learned potential slightly favours polar forms. Of the first 135 cells that were searched again from another seed, two ended lower, by 1 and 4 meV per formula unit. "], "doubts": ["Some of these results are doubtful; see the notes after them."], "static_permittivity_normal_to_the_film": {"r²SCAN+rVV10": 24.9, "PBEsol": 27.3, "LDA": 32.0}, "static_permittivity_along_a_b_c": {"r²SCAN+rVV10": [153, 153, 24.9], "PBEsol": [155, 155, 27.3], "LDA": [101, 101, 32.0]}, "mean_static_permittivity": {"r²SCAN+rVV10": 110, "PBEsol": 112, "LDA": 78.2}, "optical_permittivity_along_a_b_c": {"PBEsol on the r²SCAN+rVV10 structure": [6.3, 6.3, 5.46], "PBEsol": [6.3, 6.3, 5.48], "LDA": [6.41, 6.41, 5.67]}, "normal to the film": {"static_permittivity's_numerical_range": {"r²SCAN+rVV10": [24.6, 25.2], "PBEsol": [26.9, 27.7], "LDA": [31.5, 32.4]}, "permittivity_between_fields_of_±1_MV_per_cm": {"r²SCAN+rVV10": 24.9, "PBEsol": 27.2, "LDA": 32.0}, "polarisation_gained_in_each_field_uC_per_cm2": {"r²SCAN+rVV10": [2.17, 2.06], "PBEsol": [2.39, 2.25], "LDA": [2.89, 2.61]}, "energy_stored_in_each_field_J_per_cm3": {"r²SCAN+rVV10": [1.12, 0.99], "PBEsol": [1.21, 1.1], "LDA": [1.47, 1.28]}}, "soft_mode_along_a_b_c_per_cm": {"r²SCAN+rVV10": [118, 118, 173], "PBEsol": [114, 114, 163], "LDA": [132, 132, 174]}, "its_share_of_the_ions'_permittivity": {"r²SCAN+rVV10": [0.21, 0.21, 0.34], "PBEsol": [0.17, 0.17, 0.37], "LDA": [0.11, 0.11, 0.31]}, "the_cell's_lowest_and_highest_optical_vibration_per_cm": {"PBEsol": [99, 802]}, "gap_eV": {"r²SCAN+rVV10": 2.27, "PBEsol": 1.87, "LDA": 1.86, "HSE06": 3.4, "dielectric-dependent hybrid": 3.37}, "dielectric-dependent_hybrid's_share_of_exact_exchange": 0.166, "space_group": {"r²SCAN+rVV10": "P4mm, with a polar distortion", "PBEsol": "P4mm, with a polar distortion", "LDA": "P4mm, with a polar distortion"}, "a_b_c_A": {"r²SCAN+rVV10": [3.899, 3.899, 4.095], "PBEsol": [3.886, 3.886, 4.082], "LDA": [3.846, 3.846, 4.026]}, "angles_deg": {"r²SCAN+rVV10": [90.0, 90.0, 90.0], "PBEsol": [90.0, 90.0, 90.0], "LDA": [90.0, 90.0, 90.0]}, "volume_per_formula_unit_A3": {"r²SCAN+rVV10": 62.23, "PBEsol": 61.66, "LDA": 59.55}, "mean_polar_shift_of_Ti_along_a_b_c_A": {"r²SCAN+rVV10": [0.0, 0.0, -0.183], "PBEsol": [0.0, 0.0, -0.183], "LDA": [0.0, 0.0, -0.155]}, "polarisation_of_the_ions'_shifts_by_formal_charges_uC_per_cm2": {"r²SCAN+rVV10": 25.1, "PBEsol": 25.7, "LDA": 22.5}, "mean_angle_at_the_anions_that_join_octahedra_deg": {"r²SCAN+rVV10": 173.4, "PBEsol": 173.3, "LDA": 174.1}, "as_a_film": {"normal_along_a_b_c": [0.0, 0.0, 1.0], "mean_stress_in_the_plane_GPa": {"r²SCAN+rVV10": -4.4, "PBEsol": -4.4, "LDA": -6.3}, "energy_over_the_stress-free_cell_meV_per_formula_unit": {"r²SCAN+rVV10": 28.0, "PBEsol": 28.1, "LDA": 42.1}}, "what_explains_them_in_r²SCAN+rVV10": {"by_element": {"Ba": {"mean_bond_A": 2.803, "shortest_bond_A": 2.751, "coordination": 11.8, "largest_shift_A": 0.11, "mean_PBEsol_born_charge_along_a_b_c_e": [2.76, 2.76, 2.86]}, "Sr": {"mean_bond_A": 2.766, "shortest_bond_A": 2.688, "coordination": 11.6, "largest_shift_A": 0.16, "mean_PBEsol_born_charge_along_a_b_c_e": [2.57, 2.57, 2.68]}, "Ti": {"mean_bond_A": 1.938, "shortest_bond_A": 1.824, "coordination": 5.3, "largest_shift_A": 0.21, "mean_PBEsol_born_charge_along_a_b_c_e": [7.03, 7.03, 5.34]}, "O": {"largest_shift_A": 0.05, "mean_PBEsol_born_charge_along_a_b_c_e": [-3.25, -3.25, -2.72]}}, "framework's_bonds": {"ideal": 24, "lost": 0, "new": 0}, "valence_edge": {"over_the_mean_potential_at_the_oxygen_cores_eV": 122.3, "elements'_shares": {"O": 0.99}}, "conduction_edge": {"over_the_mean_potential_at_the_oxygen_cores_eV": 124.58, "elements'_shares": {"Ti": 0.96}}}, "changes": {"from": "perovskite SrTiO₃ with 3 Ba for Sr in 4 formula units, in the lowest arrangement found, as a (001) film at 0% biaxial strain", "1000 over the static permittivity normal to the film": {"r²SCAN+rVV10": 26.0, "PBEsol": 24.0, "LDA": 25.0, "methods_agree_on_the_sign": "yes"}, "1000 over the mean static permittivity": {"r²SCAN+rVV10": -5.1, "PBEsol": -3.8, "LDA": 6.0, "methods_agree_on_the_sign": "no"}, "the permittivity between fields of ±1 MV/cm normal to the film": {"r²SCAN+rVV10": -252.1, "PBEsol": -252.8, "LDA": -218.0, "methods_agree_on_the_sign": "yes"}, "the gap, in eV": {"r²SCAN+rVV10": -0.36, "PBEsol": -0.35, "LDA": -0.17, "HSE06": -0.34, "dielectric-dependent hybrid": -0.36, "methods_agree_on_the_sign": "yes"}}, "r²SCAN+rVV10_structure": {"cell_A": [[3.899, 3.899, 0.0], [3.899, -3.899, 0.0], [0.0, 0.0, -8.189]], "fractional_positions": {"Ba": "0.0000 0.0000 0.5063; 0.5000 0.5000 0.5063; 0.5000 0.5000 0.0055", "Sr": "0.0000 0.0000 0.0119", "Ti": "0.0000 0.5000 0.7684; 0.0000 0.5000 0.2613; 0.5000 0.0000 0.7684; 0.5000 0.0000 0.2613", "O": "0.0000 0.5000 0.4864; 0.0000 0.5000 0.9911; 0.2489 0.2489 0.7486; 0.5000 0.0000 0.4864; 0.2476 0.2476 0.2402; 0.5000 0.0000 0.9911; 0.2489 0.7511 0.7486; 0.2476 0.7524 0.2402; 0.7511 0.2489 0.7486; 0.7511 0.7511 0.7486; 0.7524 0.2476 0.2402; 0.7524 0.7524 0.2402"}}, "notes_on_the_results": {"doubts": ["The dopants have one of several orientations to the film, the same at every strain. In the stress-free cell, PBEsol's permittivity is 88.6 normal to this plane, and 73.4 to 88.6 over the planes that are equivalent without dopants or distortions.", "In r²SCAN+rVV10, PBEsol and the LDA the cell is polar, so its permittivity may be a frozen ferroelectric's, and far from that at room temperature."]}, "run_times": ["a search with the learned potential PET-MAD, 2 runs (20 atoms): 95 to 121 s each on 16 vCPUs (AMD EPYC).", "PBEsol relaxation in VASP, 6 runs (20 atoms): 109 to 537 s each on 16 vCPUs (AMD EPYC, Intel Xeon).", "PBEsol forces on displaced atoms in VASP, 6 runs (20 atoms): 681 to 1,445 s each on 16 vCPUs (AMD EPYC).", "r²SCAN+rVV10 relaxation in VASP, 2 runs (20 atoms): 829 to 1,012 s each on 16 vCPUs (AMD EPYC, Intel Xeon).", "PBEsol permittivity and Born charges by perturbation theory in VASP, 3 runs (20 atoms): 710 to 1,709 s each on 16 vCPUs (AMD EPYC, Intel Xeon).", "r²SCAN+rVV10 forces on displaced atoms in VASP, 7 runs (20 atoms): 549 to 1,011 s each on 16 vCPUs (AMD EPYC, Intel Xeon).", "r²SCAN+rVV10 relaxation under constant forces in VASP, 2 runs (20 atoms): 936 to 947 s each on 16 vCPUs (AMD EPYC).", "r²SCAN+rVV10 levels on a fine mesh in VASP (20 atoms): 334 s on 16 vCPUs (AMD EPYC).", "PBEsol relaxation under constant forces in VASP, 2 runs (20 atoms): 197 to 242 s each on 16 vCPUs (AMD EPYC).", "PBEsol levels on a fine mesh in VASP, 3 runs (20 atoms): 169 to 198 s each on 16 vCPUs (AMD EPYC, Intel Xeon).", "LDA relaxation in VASP, 2 runs (20 atoms): 351 to 355 s each on 16 vCPUs (AMD EPYC).", "LDA forces on displaced atoms in VASP, 4 runs (20 atoms): 159 to 752 s each on 16 vCPUs (AMD EPYC).", "LDA permittivity and Born charges by perturbation theory in VASP (20 atoms): 699 s on 16 vCPUs (AMD EPYC).", "LDA relaxation under constant forces in VASP, 2 runs (20 atoms): 167 to 210 s each on 16 vCPUs (AMD EPYC).", "LDA levels on a fine mesh in VASP (20 atoms): 221 s on 16 vCPUs (AMD EPYC).", "HSE06 single point in VASP, 2 runs (20 atoms): 292 to 458 s each on 32 vCPUs (AMD EPYC, Intel Xeon).", "dielectric-dependent hybrid single point in VASP (20 atoms): 303 s on 32 vCPUs (AMD EPYC)."]}